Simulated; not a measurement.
{"formula": "InBr3", "space_group": "C2/m", "property": "electronic permittivity and Born charges", "method": {"name": "HSE06 perturbation theory, with the ions held, on the structure from r²SCAN+rVV10", "program": "dft", "known_error": "In our tests of HSE06 on 19 crystals without moments, the electronic permittivity was typically 2% from the measured one, and at worst 35% too low."}, "notes": ["The indices and the reflectance, at normal incidence, hold well below the gap and above the vibrations, and the polarisability is by Clausius and Mossotti's relation. A single permittivity is a mean over directions, and the single index and the reflectance follow from the mean electronic permittivity. The principal indices are listed lowest first, and the birefringence is their spread.", "Tensors have x along a and y in the plane of a and b, and a Born tensor is that of the atom at its site's listed position, with a row for each direction of the field. An element's sites are numbered in the structure's order.", "The structure's stability wasn't tested in HSE06.", "The remaining notes are on the crystal's structure and ground state.", "The gap of a halide in r²SCAN+rVV10 is typically 25 to 35% too narrow, by our tests."], "structure": {"cell": {"a": 6.729, "b": 11.648, "c": 6.683, "beta": 109.16}, "sites": [["In", "4g", 0, 0.1665, 0], ["Br", "4i", 0.2321, 0, 0.2477], ["Br", "8j", 0.2474, 0.173, 0.7556]], "relaxed_in": "r²SCAN+rVV10", "starting_structure": "a measured one from the Crystallography Open Database"}, "values": {"electronic_permittivity": 3.74, "refractive_index": 1.93, "principal_refractive_indices": [1.847, 1.976, 1.978], "birefringence": 0.131, "reflectance_below_the_gap": 0.101, "electronic_polarisability_Å3_per_formula_unit": 14.1, "electronic_permittivity_tensor": [[3.9, 0, -0.01], [0, 3.91, 0], [-0.01, 0, 3.41]], "born_charges_e": [{"site": "In", "mean": 3.26, "tensor": [[3.7, 0, -0.01], [0, 3.7, 0], [-0.01, 0, 2.39]]}, {"site": "Br1", "mean": -1.09, "tensor": [[-0.73, 0, -0.21], [0, -1.75, 0], [-0.28, 0, -0.8]]}, {"site": "Br2", "mean": -1.09, "tensor": [[-1.49, -0.44, 0.11], [-0.43, -0.98, -0.18], [0.15, -0.26, -0.79]]}]}, "ground_state": {"method": "r²SCAN+rVV10", "program": "dft", "energy_above_hull_meV_per_atom": 0, "magnetic_order": "none"}, "notes_on_the_results": {"notes": ["Light that passes straight through the layers has indices of 1.976 and 1.978, which differ by 0.003."]}, "run_times": {"this_property": ["HSE06 single point (8 atoms, 12 k-points): 8 s on 16 vCPUs (Intel Xeon).", "HSE06 DFPT permittivity and Born charges with their ground state (8 atoms, 12 k-points, further k-points of its own for the field's response): 1.8 min on 16 vCPUs (Intel Xeon).", "Together these used 31 vCPU-minutes."]}}